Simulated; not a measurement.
{"formula": "Co3Ta2Se8", "space_group": "Pbam", "property": "electric field gradients and quadrupole couplings", "method": {"name": "r²SCAN", "program": "dft", "known_error": "In our tests on 74 crystals, none a known magnet or with a U, 83 quadrupole couplings lay typically 10% from the measured ones, but small ones can be far off, and in four salts with nearly degenerate d orbitals Fe's Mössbauer splittings were mostly 1.6 to 3 times too large."}, "notes": ["The gradients are for atoms at rest. Vzz is the tensor's principal value of largest size. A coupling is the size of eQVzz/h, for the isotope's tabulated quadrupole moment Q (Stone, IAEA, INDC(NDS)-0833, 2021). A site's number counts its element's sites in the structure's order.", "Spin–orbit coupling is left out, which can move the gradients at and beside Ta. In our tests it moved some heavy elements' by next to nothing, and Bi's in Bi₂Se₃ by over half.", "The gradients are those of the magnetic state, whose order, uneven filling of the orbitals or slight distortion can give a site a gradient or an asymmetry that the structure's symmetry forbids. Where it makes a site's atoms differ, the largest is given. An NQR line leaves out the hyperfine field of that order, which would split it.", "The remaining notes are on the crystal's structure and ground state.", "Without a U, r²SCAN can turn an insulating sulfide or selenide with moments into a metal, as r²SCAN did GaV₄S₈ in our tests, though most such metals had no gap in HSE06 either.", "r²SCAN can give a metal moments that are too large, or that the real one lacks, and can choose the wrong order."], "caution": "Some of these results are doubtful; see the notes after them.", "structure": {"cell": {"a": 10.891, "b": 15.095, "c": 3.42}, "sites": [["Co", "2a", 0, 0, 0], ["Co", "4g", 0.1482, 0.27, 0], ["Ta", "4h", 0.1892, 0.8746, 0.5], ["Se", "4g", 0.0132, 0.8446, 0], ["Se", "4g", 0.2143, 1.002, 0], ["Se", "4h", 0.076, 0.3646, 0.5], ["Se", "4h", 0.2276, 0.7087, 0.5]], "relaxed_in": "r²SCAN", "starting_structure": "a guess, made by putting other elements into another crystal's structure, and relaxing or resizing it with learned potentials"}, "values": {"sites": {"Co1": {"Vzz_1e21_V_per_m2": -6.95, "asymmetry": 0.45, "Vzz_axis": "at 59° to its shortest bond (to Se)", "isotope": "59Co", "quadrupole_coupling_size_MHz": 70.6, "highest_NQR_line_MHz": 14.8}, "Co2": {"Vzz_1e21_V_per_m2": -8.36, "asymmetry": 0.52, "Vzz_axis": "at 48° to its shortest bond (to Se)", "isotope": "59Co", "quadrupole_coupling_size_MHz": 84.9, "highest_NQR_line_MHz": 17.7}, "Ta": {"Vzz_1e21_V_per_m2": -13.9, "asymmetry": 0.06, "isotope": "181Ta", "quadrupole_coupling_size_MHz": 1064, "highest_NQR_line_MHz": 228}, "Se1": {"Vzz_1e21_V_per_m2": 6.59, "asymmetry": 0.88}, "Se2": {"Vzz_1e21_V_per_m2": 10.0, "asymmetry": 0.5}, "Se3": {"Vzz_1e21_V_per_m2": 9.27, "asymmetry": 0.26}, "Se4": {"Vzz_1e21_V_per_m2": 9.18, "asymmetry": 0.88}}}, "ground_state": {"method": "r²SCAN", "program": "dft", "energy_above_hull_meV_per_atom": 49, "magnetic_order": "ferromagnetic"}, "notes_on_the_results": {"notes": ["By Löwdin's projections, Co1's d orbitals hold 7.78 electrons, and dxy + dx²−y² − (dxz + dyz)/2 − dz² is −0.12, with z along the axis of Vzz; Co2's d orbitals hold 7.74 electrons, and dxy + dx²−y² − (dxz + dyz)/2 − dz² is −0.27, with z along the axis of Vzz. These counts move charge from anions to cations, so they compare only between sites with like neighbours, and to about 0.03 electron. A positive imbalance makes Vzz more positive, but uneven p orbitals, which aren't counted, often outweigh it.", "At Ta, Se1, Se2, Se3 and Se4, a coarser mesh of k-points may change the gradient by up to a quarter, or by 0.04 × 10²¹ V/m² where it is small.", "Where the asymmetry is near 1, Vzz's sign and axis say little."]}, "run_times": {"this_property": ["r²SCAN single point with electric field gradients, 2 runs (26 atoms, spin-polarised): 3.5 min (96 k-points) and 5.4 min (192 k-points) on 16 vCPUs (Intel Xeon).", "r²SCAN single point (26 atoms, 192 k-points, spin-polarised): 5.9 min on 16 vCPUs (Intel Xeon).", "Together these used 4.0 vCPU-hours."]}}